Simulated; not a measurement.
{"film": "WSi2", "face": "tetragonal WSi₂(112)", "precursor": "W(CO)6", "co_reactants": ["SiH3Cl"], "about": "A calculated cycle of thermal atomic layer deposition (ALD), in growth on one face of the film itself, so it says nothing of nucleation on another material. Its values are calculated, and use a measurement only where they say so. The precursor and the process may never have been tried, and volatility wasn't calculated. * marks an adsorbed species, (g) a gas and (s) a solid. Formulas show which atoms are joined, and no multiple bonds.", "caveat": "In rev-vdW-DF2's tests of this slab with Cl, CO and an adatom, a finer k-mesh than the energies' moved an energy of adsorption by up to 0.005 eV (0.3%), a wider cell (where the site was the same) by 0.04 eV (2.4%), and more held layers by 0.09 eV (5.5%), where the percentages are of those energies' mean size. Its outer atoms shift off their symmetric places, in patterns that lie within 0.02 eV a cell of one another. The film is taken to be this form of the crystal, though it may grow in another, or be amorphous.", "series": ["Thermal ALD on tetragonal WSi₂(112) with SiH3Cl, in which the metal's precursor changes", "Thermal ALD on tetragonal WSi₂(112) from W(CO)6, in which the co-reactant changes", "Thermal ALD from W(CO)6 and SiH3Cl, in which the film or its face changes"], "conditions": "W(CO)6 at 10 Pa for 2 s, then SiH3Cl at 100 Pa for 10 s, each followed by 5 s in vacuum.", "method": {"slab": "The slab was cut from the crystal at rev-vdW-DF2's lattice (a = 3.226, c = 7.858 Å), and is 8.4 Å thick, with its lowest 57% of atoms held and Si outermost. In rev-vdW-DF2 it had the lowest surface energy of 19 endings of 9 low-index faces that aren't polar, each in its smallest cell, at chemical potentials midway between those of the film's equilibria with its two neighbouring solids.", "dft": "Plane-wave PAW DFT in our DFT code. Each adsorbed fragment and each step was calculated alone on a slab about 11 to 14 Å wide. Learned potentials proposed poses and paths, and rev-vdW-DF2 gave the structures and the adsorbates' harmonic vibrations. r²SCAN+rVV10, optB88-vdW and RPBE are single points on those. optB88-vdW is close kin to rev-vdW-DF2, so their agreement shows little. RPBE has no dispersion, and can leave a molecule unbound on those structures, which acts as a false barrier to its landing, so its kinetics means little for bulky precursors.", "network": "The steps were listed by rule: the loss of each ligand, the scissions of small fragments, chosen transfers of H and of ligands, and the ways to volatile products. A step outside that list may be faster. A metal complex or silane that any of our cycles doses is taken only in the pose in which it lands, even where a step makes it on the face. Some have a form that is lower by 0.2 to about 2 eV, so such a step can be far too slow. No step here joins C* to C2*, which can matter. ", "rates": "Harmonic transition-state theory, on the adsorbates' own modes less a saddle's lowest, with those under 50 cm⁻¹ raised to that, and ideal gases with their full entropy. There's no tunnelling, and equivalent paths count once. Diffusion and a molecule's landing in its adsorbed state are assumed to have no barrier. An atom joins or leaves a solid, with no barrier, as a bare adatom. On a flat face a lone one usually lies well above the solid, so the last ligand may leave more easily at a real step or island. A metal atom can also do so with one of the face's O, as at a kink, and in a further run with one halogen. Either can give etching, which may or may not be real. Where DFT's layers of a compound film's own elements, or of Al or Zn, gather into islands, atoms also pass straight between those and the solids, which can speed etching as well as growth, though a step's values are a lone adatom's. Other atoms first have to leave theirs.", "simulation": "Our own mean-field rate equations, with 15 sites a nm² and nothing fitted to measurements, ran from the clean face for up to 100 cycles. Residues can go on building up for thousands, so even a growth that isn't marked as still changing may later fall, or stop. By-products never return, one with a metal, Si or B but no C or H leaves no faster than its vapour pressure in that functional allows (where it isn't also a reactant, and the calculated solids and 100 Pa of O2 can make it up; RPBE's is often many powers of ten above the others', and can give false etching), and the face keeps its structure. In a cycle, residues stay on top and block the face, and a solid that their chemical potentials favour is only noted. The precursor was also run by itself, on the steps that all its cycles on this face share, and once more with its metal's carbides, nitrides, oxides and phosphides free to grow and one atomic layer of the film within reach. Any carbon of its own can also become graphite, with no barrier, in a third such run, and in no other. In those three its own O, and its N except on a nitride, are crowded as its other fragments are. No other solid has a surface of its own, so the model can miss the growth of an oxide that ends a real window. The cycles ended sooner only where they repeated exactly, or were very slow to integrate. Any others are marked as still changing if their deposit varied by over 5% plus 0.005 atoms a nm² in the last 30, unless they swing. A swing's mean can depend on the time steps. The metal and each calculated compound of the film's two elements can grow, with no barrier to nucleation or to mixing, though a bare metal atom reaches a compound only through its pure solid, and one atomic layer of the earlier film can react in each cycle, or in the whole of a reactant's run by itself. Many windows rest on that depth. Si or B that nothing takes up stays adsorbed, so its dose limits itself by assumption. Bare foreign adatoms that are under 1e-20 a site name no solid, unless the face also holds islands of them, or bare carbon chains.", "crowding": "A fragment's binding weakens as in DFT's layers of it, or of one with the same two or more atoms other than H, and steeply beyond the densest, which a small cell can make too sharp for a large ligand. Any other, and NH3, is raised by the layer's spreading pressure times its van der Waals footprint, and if it's volatile by at most its binding. Any attraction in DFT's layers is left out, unless single atoms gather into islands. A gas with a calculated vapour pressure counts as volatile above 1e-4 Pa, a sharp switch that can itself start or stop the growth. Only this cycle's own layers lend their curves, so another cycle on this face may crowd the same fragment differently. A molecule that may lie on top of the layer takes almost no room, so one that evaporates slowly can pile up past a layer. A metal complex's saddle is raised as its reactants are, and any other by the mean of its two sides. There are no hydrogen bonds between unlike species, so NH3 and H2O are hindered too much. In 5678 of our rev-vdW-DF2 calculations of a fragment or a saddle in a layer of another, made after this rule was chosen, the mean rise was 0.52 eV, and 0.80 eV by this rule, whose mean error was 0.50 eV (77% of the rises' mean size). 40% of those layers were of O, CO, Cl or F, and 75% on pure metals. A full layer can jam, since a step's products need their whole size in it, which can give a false lack of growth. Growth can be very sensitive to those sizes: making one residue 7% smaller cut one cycle's a hundredfold, and giving fragments that differ only in H their own sizes, in place of one, moved some onsets by over 200 K, in several functionals alike. The model also assumes that H crowds only H, that bare metal atoms crowd only each other, that a co-reactant's own O, N, halogen, Si, B, Al or Zn species crowd only each other (but for O beside a halide or oxide precursor), and that all the rest crowd each other. In DFT's layers those groups do crowd each other. The assumption stands in for a real layer's defects and for reactions on top of it, so the groups' amounts can add up to more than a real face holds. One further run has a single group."}, "checks_against_measurements": ["This model missed our pass mark against published processes (70% of each outcome right, and temperatures within 50 K, better than guessing their median and 75% in order). So did an earlier version, whose cases guided its changes. It ran at its own doses, on flat faces, and is fitted to no case, but wasn't built blind to any. Growth counted, self-limited or not, at any temperature that the paper tried, unless one foreign solid stayed favoured. The figures are rev-vdW-DF2's. Its new cases are too few for a pass. Of 6 processes that grew the metal, it grew it in 3, but all of those are just old cases with one more dose. In 6 that grew an oxide or a nitride, it grew no metal, but nothing else either. For 7 precursors, its temperatures of decomposition were a mean 219 K from the published ones (42% of the absolute temperature; +162 K with its sign), or 120 K (23%; +40 K) if their carbon can become graphite, against 85 K for guessing their median. Many of the published ones are only upper bounds, and one is disputed. On the old cases, which are no test of the changes, it grew the metal in 19 of the 24 that did (RPBE in 4, and rev-vdW-DF2 in 2 if every adsorbate crowds every other), and wrongly in 3 of the 11 that didn't. It was off by 78 K (16%; +58 K) in 18 lowest reported temperatures of growth, against 47 K for guessing, and by 267 K (50%; +255 K) in 8 of decomposition, or 126 K (24%; +37 K) with graphite, against 86 K. Temperatures outside 50 to 650 °C count as those ends, and without graphite 9 of the 15 precursors didn't decompose below 650 °C. Most of the processes that grew the metal burn the ligands of Ru, Rh or Ir, and none confirms the model's growth from a chloride, or of a silicide or an aluminide.", "Against the tabulated enthalpies of 26 whole reactions of 12 precursors (halides, carbonyls and RuO₄), for each molecule of precursor, the mean absolute error was 1.57 eV (47% of the mean size) in rev-vdW-DF2, 1.59 (47%) in r²SCAN+rVV10, 1.94 (57%) in optB88-vdW and 1.76 (52%) in RPBE. Every one was too far uphill in every method, so the methods' spread doesn't show this error. VASP repeated three of them in all but RPBE, and was a further 0.05 to 0.36 eV uphill (2% to 13% of the error). In rev-vdW-DF2, 93 differences between them of over 0.3 eV (5.1 on average) were 15% off, and 95% had the right sign. So rev-vdW-DF2 missed our pass mark (0.5 eV and 15%). For 3 that burn two precursors' ligands, the mean absolute error was 5.53 eV (8.9% of the mean size) in rev-vdW-DF2, 4.46 (7.1%) in r²SCAN+rVV10, 5.67 (9.1%) in optB88-vdW and 4.88 (7.8%) in RPBE. So rev-vdW-DF2 missed our pass mark (the same).", "Against 15 barriers of small molecules on Ru, Rh, Ir and NiAl, derived from measurements (three are those of functionals that match molecular beams, one of them RPBE), the mean absolute error was 0.41 eV (46% of the mean size) in rev-vdW-DF2, 0.50 (55%) in r²SCAN+rVV10, 0.35 (39%) in optB88-vdW and 0.16 (18%) in RPBE. On average rev-vdW-DF2 put the 7 from the gas 0.56 eV (77%) too low, the 5 splittings on the surface 0.29 eV (31%) too low and the 3 recombinations 0.28 eV (22%) too high. In rev-vdW-DF2, 29 differences between them of over 0.2 eV (0.87 on average) were 58% off, and 86% had the right sign. So rev-vdW-DF2 missed our pass mark (0.2 eV and 25%, with differences under 50% off and 85% right in sign). RPBE met it. Trends between faces are barely tested. No measured case had a halogen, a precursor or a large ligand, or was on Mo or a silicide.", "Against 9 binding energies of H, O and small molecules on Ru, Rh and Ir, derived from measurements, the mean absolute error was 0.33 eV (29% of the mean size) in rev-vdW-DF2, 0.49 (43%) in r²SCAN+rVV10, 0.33 (29%) in optB88-vdW and 0.29 (25%) in RPBE. In rev-vdW-DF2, all of them were too strong. RPBE's error is mostly that of NH₃ and two alkanes, which it binds too weakly or not at all. In rev-vdW-DF2, 7 differences between them of over 0.2 eV (0.61 on average) were 25% off, and 100% had the right sign. So rev-vdW-DF2 missed our pass mark (0.2 eV and 25%, with differences under 50% off and 85% right in sign). Trends between faces are barely tested. No measured case had a halogen, a precursor or a large ligand, or was on Mo or a compound."], "this_network": {"fragments": 61, "steps": {"with a saddle": 83, "with no saddle on their lowest proposed path": 3, "dropped, since a fragment of theirs falls apart by itself": 2}, "layers": 16}, "how_steps_are_given": "Each functional's list is the reaction energy and the barrier (electronic, in eV), and log10 of the rate constant per second at 200, 300 and 400 °C. All are for the bare face, and count from reactants that lie apart, so crowding changes them. A rate is the constant times each reactant's coverage, and a landing's is for one site at its dose's pressure. The bonds and the prefactor are rev-vdW-DF2's, and the prefactor goes with the electronic barrier at 300 °C. The lists of fastest steps rank only scissions, chosen transfers and desorption, and not additions or most other reverse steps, which may be faster.", "cycle": {"simulation": "rev-vdW-DF2's at 250 °C", "outcome": "unlimited growth, with solid SiC favoured", "its last cycle's balance for each W atom, to two figures, without traces but with side reactions, which an endless supply of gas can make huge": "W(CO)6(g) + 3.9 SiH3Cl(g) → WSi2(s) + 1.9 SiCl2(g) + 6 CO(g) + 5.8 H2(g) + 0.096 HCl(g)", "route": "One closed route along that cycle's net flows, for one unit of WSi2. Others run beside it, so its net reaction needn't be the balance.", "net": {"reaction": "W(CO)6(g) + 4 SiH3Cl(g) → WSi2(s) + 2 SiCl2(g) + 6 CO(g) + 6 H2(g)", "electronic energy, and free energy at 200, 300 and 400 °C with each gas at 1 bar, in eV": {"rev-vdW-DF2": [6.24, 0.07, -1.08, -2.23], "r²SCAN+rVV10": [7.07, 0.9, -0.25, -1.4], "optB88-vdW": [6.68, 0.51, -0.64, -1.8], "RPBE": [6.05, -0.12, -1.27, -2.42]}, "agreement": "The functionals agree on the sign at 300 °C, where they differ by up to 1.02 eV, or 126% of its mean size.", "by_other_methods": {"about": "Enthalpy at 298 K, partly from measurement. The gases and the solid's free atoms are in each method, in Gaussians, with rev-vdW-DF2's vibrations. The atoms condense by their elements' measured enthalpies of sublimation (CRC Handbook, 2000), and a compound forms from its elements in rev-vdW-DF2. It has no spin–orbit coupling, whose lowering of a heavy atom would put deposition further downhill. No rate or simulation uses it. Against the tabulated enthalpies of 12 reductions of gaseous halides and oxides by H₂, the mean absolute error was 0.46 eV (20% of the mean size) in ωB97M-V, 0.55 (23%) in ωB97M(2) and 0.35 (15%) in CCSD(T). So ωB97M-V missed our pass mark (0.5 eV and 15%). On the 26 reactions by which the slabs' methods were checked, the mean absolute error was 0.72 eV (21% of the mean size) in ωB97M-V, 0.85 (25%) in ωB97M(2) and 0.32 (9.4%) in CCSD(T). On the 3 that burn ligands, the mean absolute error was 1.68 eV (2.7% of the mean size) in ωB97M-V, 1.68 (2.7%) in ωB97M(2) and 0.32 (2.1%) in CCSD(T) (on the 1 that gave a value). No scored case had Rh or Ir.", "enthalpy_at_25_°C_eV": {"CCSD(T)": 4.14, "ωB97M-V": 3.75, "ωB97M(2)": 5.0}}}, "doses": [{"dose": "W(CO)6", "sum": "W(CO)6(g) → W(CO)2* + 4 CO(g)", "steps": [{"step": "W(CO)6(g) → W(CO)6*", "rev-vdW-DF2": [-0.75, 0.0, 3.6, 3.6, 3.6], "r²SCAN+rVV10": [-0.94, 0.0, 3.6, 3.6, 3.6], "optB88-vdW": [-0.85, 0.0, 3.6, 3.6, 3.6], "RPBE": [0.83, 0.83, -11.0, -9.3, -8.1]}, {"step": "W(CO)6* → W(CO)5* + CO*", "rev-vdW-DF2": [-0.4, 0.28, 8.9, 9.4, 9.8], "r²SCAN+rVV10": [-0.49, 0.18, 10.0, 10.3, 10.5], "optB88-vdW": [0.37, 8.0, 8.6, 9.1], "RPBE": [-0.07, 0.5, 6.6, 7.5, 8.2], "bonds_at_the_saddle": "W–C 2.74 Å", "log10_prefactor": 11.9}, {"step": "W(CO)5* → W(CO)4* + CO*", "rev-vdW-DF2": [-0.48, 6.4, 7.7, 8.6], "r²SCAN+rVV10": [-0.35, 0.78, 5.0, 6.5, 7.5], "optB88-vdW": [-0.27, 0.68, 6.1, 7.4, 8.3], "RPBE": [-0.35, 0.35, 9.6, 10.3, 10.8], "bonds_at_the_saddle": "W–C 2.99 Å", "log10_prefactor": 13.4}, {"step": "W(CO)4* → W(CO)3* + CO*", "note": "Its lowest proposed path had no saddle. Any further barrier is the height of a pose on that path over the lowest one.", "rev-vdW-DF2": [-0.21, 10.1, 10.6, 11.1], "r²SCAN+rVV10": [-0.13, 10.0, 10.6, 11.0], "optB88-vdW": [-0.24, 0.24, 10.5, 11.0, 11.4], "RPBE": [-0.45, 0.05, 12.5, 12.7, 12.8], "log10_prefactor": 13.2}, {"step": "W(CO)3* → W(CO)2* + CO*", "rev-vdW-DF2": [0.47, 0.75, 4.9, 6.2, 7.2], "r²SCAN+rVV10": [0.54, 0.83, 4.1, 5.6, 6.6], "optB88-vdW": [0.45, 0.78, 4.5, 5.9, 6.9], "RPBE": [0.47, 0.87, 3.6, 5.2, 6.3], "bonds_at_the_saddle": "W–C 2.30 Å", "log10_prefactor": 12.8}, {"step": "CO* → CO(g)", "times": "4", "rev-vdW-DF2": [0.85, 0.85, 7.6, 9.1, 10.0], "r²SCAN+rVV10": [0.83, 0.83, 7.9, 9.3, 10.2], "optB88-vdW": [0.82, 0.82, 7.9, 9.3, 10.2], "RPBE": [0.4, 0.4, 12.5, 13.1, 13.1], "log10_prefactor": 16.5}]}, {"dose": "SiH3Cl", "sum": "W(CO)2* + 4 SiH3Cl(g) → WSi2(s) + 2 SiCl2(g) + 2 CO(g) + 6 H2(g)", "steps": [{"step": "W(CO)2* → W(CO)* + CO*", "rev-vdW-DF2": [1.36, 1.37, -2.3, 0.2, 2.0], "r²SCAN+rVV10": [1.5, 1.5, -3.2, -0.5, 1.4], "optB88-vdW": [1.35, 1.39, -2.5, 0.0, 1.8], "RPBE": [1.43, 1.55, -4.2, -1.4, 0.6], "bonds_at_the_saddle": "W–C 2.56 Å", "log10_prefactor": 12.2}, {"step": "SiH3Cl(g) → SiH3Cl*", "times": "4", "rev-vdW-DF2": [-0.34, 0.0, 5.0, 5.0, 4.9], "r²SCAN+rVV10": [-0.35, 0.0, 5.0, 5.0, 4.9], "optB88-vdW": [-0.39, 0.0, 5.0, 5.0, 4.9], "RPBE": [0.14, 0.14, 1.0, 1.5, 1.9]}, {"step": "SiH3Cl* → SiH2Cl* + H*", "times": "4", "rev-vdW-DF2": [-1.18, 9.0, 9.4, 9.6], "r²SCAN+rVV10": [-1.35, 0.32, 8.6, 9.1, 9.4], "optB88-vdW": [-1.16, 0.38, 8.1, 8.6, 9.0], "RPBE": [-1.19, 0.31, 8.8, 9.2, 9.5], "bonds_at_the_saddle": "Si–H 1.56 Å", "log10_prefactor": 11.9}, {"step": "SiH2Cl* → SiHCl* + H*", "times": "4", "rev-vdW-DF2": [-0.41, 0.5, 7.1, 7.9, 8.5], "r²SCAN+rVV10": [-0.52, 0.57, 6.4, 7.3, 8.0], "optB88-vdW": [-0.33, 0.57, 6.4, 7.4, 8.0], "RPBE": [-0.25, 0.59, 6.1, 7.1, 7.8], "bonds_at_the_saddle": "Si–H 1.62 Å", "log10_prefactor": 12.3}, {"step": "SiHCl* → SiH* + Cl*", "times": "2", "rev-vdW-DF2": [-0.32, 0.24, 9.9, 10.3, 10.6], "r²SCAN+rVV10": [-0.38, 0.3, 9.3, 9.8, 10.2], "optB88-vdW": [-0.31, 0.27, 9.6, 10.0, 10.4], "RPBE": [-0.35, 0.26, 9.7, 10.2, 10.5], "bonds_at_the_saddle": "Si–Cl 2.27 Å", "log10_prefactor": 12.4}, {"step": "SiHCl* → SiCl* + H*", "times": "2", "rev-vdW-DF2": [-0.16, 0.59, 6.9, 7.9, 8.6], "r²SCAN+rVV10": [-0.2, 0.67, 6.1, 7.2, 8.1], "optB88-vdW": [-0.15, 0.64, 6.4, 7.5, 8.3], "RPBE": [-0.23, 0.61, 6.7, 7.8, 8.5], "bonds_at_the_saddle": "Si–H 2.00 Å", "log10_prefactor": 13.1}, {"step": "W(CO)* → W* + CO*", "rev-vdW-DF2": [1.33, 1.33, -1.6, 1.0, 2.6], "r²SCAN+rVV10": [1.52, 1.52, -3.6, -0.7, 1.3], "optB88-vdW": [1.31, 1.31, -1.4, 1.0, 2.7], "RPBE": [1.48, 1.48, -3.7, -1.0, 0.9], "bonds_at_the_saddle": "W–C 2.76 Å", "log10_prefactor": 12.6}, {"step": "SiCl* + Cl* → SiCl2*", "times": "2", "rev-vdW-DF2": [0.26, 0.55, 6.5, 7.6, 8.3], "r²SCAN+rVV10": [5.5, 6.7, 7.5], "optB88-vdW": [0.25, 0.57, 6.3, 7.4, 8.1], "RPBE": [0.37, 0.7, 5.0, 6.3, 7.2], "bonds_at_the_saddle": "Cl–Si 2.30 Å", "log10_prefactor": 12.4}, {"step": "SiCl2* → SiCl2(g)", "times": "2", "rev-vdW-DF2": [2.21, 2.21, -5.4, -1.5, 1.2], "r²SCAN+rVV10": [2.61, 2.61, -9.7, -5.1, -1.8], "optB88-vdW": [2.17, 2.17, -5.0, -1.2, 1.4], "RPBE": [1.48, 1.48, 2.4, 4.9, 6.7], "log10_prefactor": 17.9}, {"step": "CO* → CO(g)", "times": "2", "values": "as above"}, {"step": "SiH* → Si* + H*", "times": "2", "rev-vdW-DF2": [-0.42, 0.31, 10.1, 10.7, 11.0], "r²SCAN+rVV10": [-0.38, 0.47, 8.4, 9.3, 9.8], "optB88-vdW": [-0.35, 0.35, 9.7, 10.3, 10.7], "RPBE": [-0.48, 0.28, 10.4, 10.9, 11.2], "bonds_at_the_saddle": "Si–H 2.09 Å", "log10_prefactor": 13.4}, {"step": "2 H* → H2*", "times": "6", "rev-vdW-DF2": [1.08, 1.73, -4.5, -1.4, 0.8], "r²SCAN+rVV10": [1.31, 1.92, -6.5, -3.0, -0.6], "optB88-vdW": [1.08, 1.8, -5.2, -2.0, 0.3], "RPBE": [1.06, 1.8, -5.1, -1.9, 0.3], "bonds_at_the_saddle": "H–H 0.95 Å", "log10_prefactor": 13.8}, {"step": "H2* → H2(g)", "times": "6", "rev-vdW-DF2": [0.06, 0.06, 11.3, 11.2, 11.2], "r²SCAN+rVV10": [0.06, 0.06, 11.4, 11.3, 11.2], "optB88-vdW": [0.08, 0.08, 11.1, 11.1, 11.1], "RPBE": [-0.02, 0.0, 12.2, 12.0, 11.8], "log10_prefactor": 11.8}, {"step": "W* → W(s)", "reaction_energy_eV": {"rev-vdW-DF2": -1.45, "r²SCAN+rVV10": -1.53, "optB88-vdW": -1.44, "RPBE": -1.31}}, {"step": "1/2 W(s) + Si* → 1/2 WSi2(s)", "times": "2", "reaction_energy_eV": {"rev-vdW-DF2": -0.52, "r²SCAN+rVV10": -0.62, "optB88-vdW": -0.48, "RPBE": -0.51}}]}]}, "competing_reactions": {"fastest_steps_of_each_reactant_and_ligand": {"W(CO)6*": [{"step": "W(CO)6* → W(CO)6(g)", "rev-vdW-DF2": [0.75, 0.75, 10.9, 12.2, 13.0], "r²SCAN+rVV10": [0.94, 0.94, 8.9, 10.5, 11.6], "optB88-vdW": [0.85, 0.85, 9.8, 11.3, 12.3], "RPBE": [-0.83, 0.0, 13.0, 13.1, 13.1], "log10_prefactor": 18.7}, {"step": "W(CO)6* → W(CO)5* + CO*", "values": "as above"}], "SiH3Cl*": [{"step": "SiH3Cl* → SiH3Cl(g)", "rev-vdW-DF2": [0.34, 0.34, 11.9, 12.3, 12.6], "r²SCAN+rVV10": [0.35, 0.35, 11.8, 12.2, 12.5], "optB88-vdW": [0.39, 0.39, 11.3, 11.8, 12.1], "RPBE": [-0.14, 0.0, 13.0, 13.1, 13.1], "log10_prefactor": 15.2}, {"step": "SiH3Cl* → SiH2Cl* + H*", "values": "as above"}, {"step": "SiH3Cl* → SiH3* + Cl*", "rev-vdW-DF2": [-1.28, 0.27, 8.7, 9.1, 9.4], "r²SCAN+rVV10": [-1.43, 0.32, 8.1, 8.7, 9.0], "optB88-vdW": [-1.26, 0.34, 7.9, 8.5, 8.9], "RPBE": [-1.3, 0.45, 6.7, 7.5, 8.0], "bonds_at_the_saddle": "Si–Cl 2.26 Å", "log10_prefactor": 11.5}], "CO*": [{"step": "CO* → CO(g)", "values": "as above"}, {"step": "CO* → C* + O*", "rev-vdW-DF2": [-0.71, 0.88, 3.2, 4.7, 5.8], "r²SCAN+rVV10": [-0.95, 0.74, 4.6, 5.9, 6.8], "optB88-vdW": [-0.78, 0.86, 3.4, 4.9, 5.9], "RPBE": [-0.42, 1.13, 0.5, 2.5, 3.9], "bonds_at_the_saddle": "C–O 1.80 Å", "log10_prefactor": 12.4}]}, "the_precursor_alone": {"about": "One dose and purge of the precursor on the clean face at 400 °C, in rev-vdW-DF2's simulation.", "gases_given_off_less_taken_up_per_nm2": {"CO(g)": 170, "W(CO)6(g)": -28}, "left_on_each_nm2": {}, "one_of_its_routes": "W(CO)6(g) → W(s) + 6 CO(g)", "steps": [{"step": "W(CO)6(g) → W(CO)6*", "values": "as above"}, {"step": "W(CO)6* → W(CO)5* + CO*", "values": "as above"}, {"step": "W(CO)5* → W(CO)4* + CO*", "values": "as above"}, {"step": "W(CO)4* → W(CO)3* + CO*", "values": "as above"}, {"step": "W(CO)3* → W(CO)2* + CO*", "values": "as above"}, {"step": "W(CO)2* → W(CO)* + CO*", "values": "as above"}, {"step": "W(CO)* → W* + CO*", "values": "as above"}, {"step": "CO* → CO(g)", "times": "6", "values": "as above"}, {"step": "W* → W(s)", "values": "as above"}]}, "by_thermodynamics": {"about": "Each reactant's most favourable overall reaction by itself or with the film, whatever its rate, among the calculated solids and this network's gases, by rev-vdW-DF2's free energy at 300 °C.", "W(CO)6": {"reaction": "8/3 WSi2(s) + W(CO)6(g) → 3 SiO2(s) + 7/3 SiC(s) + 11/3 WC(s)", "electronic energy, and free energy at 200, 300 and 400 °C with each gas at 1 bar, in eV": {"rev-vdW-DF2": [-17.52, -15.44, -15.01, -14.57], "r²SCAN+rVV10": [-19.29, -17.21, -16.78, -16.34], "optB88-vdW": [-18.5, -16.43, -16.0, -15.56], "RPBE": [-12.77, -10.7, -10.27, -9.83]}, "agreement": "The functionals agree on the sign at 300 °C, where they differ by up to 6.51 eV, or 45% of its mean size."}, "SiH3Cl": {"reaction": "SiH3Cl(g) → 3/4 Si(s) + 1/4 SiCl4(g) + 3/2 H2(g)", "electronic energy, and free energy at 200, 300 and 400 °C with each gas at 1 bar, in eV": {"rev-vdW-DF2": [-0.21, -0.53, -0.59], "r²SCAN+rVV10": [-0.18, -0.5, -0.56, -0.62], "optB88-vdW": [-0.17, -0.5, -0.56, -0.62], "RPBE": [-0.01, -0.33, -0.39, -0.45]}}}, "decomposition_in_the_gas": {"method": "Single points in Gaussian bases in our DFT code, on PBE0-D3(BJ) structures, for the single steps that a search with the learned potential OrbMol-v2 found likeliest. Saddles have transition-state theory's rates, and bonds that break without one a ceiling, from rejoining at every collision. The rates are for 10 Pa of the vapour in 100 Pa of N2, and are forward ones alone, so less is lost where the products rejoin. Surfaces, chains and routes of several steps aren't counted, and can be far faster. Against 5 measured rates of silanes' and aluminium alkyls' eliminations at high pressure, the rates were off by a mean factor of 18.1 in ωB97M-V, 19.8 in PBE0-D3(BJ) and 86.0 in r²SCAN-D4. As free-energy barriers, in ωB97M-V, 8 differences between them of over 0.2 eV (0.68 on average) were 29% off, and 100% had the right sign. So ωB97M-V missed our pass mark (tenfold, with differences under 50% off and 85% right in sign). No transition metal's rate was checked, nor the slowing at low pressure. These rates aren't in the simulation.", "W(CO)6": {"no_result": "It isn't given here."}, "SiH3Cl": {"fastest_at_400_°C": "SiH3Cl → SiHCl + H2", "log10 of the calculated channels' forward rate per second at 200, 300 and 400 °C": {"ωB97M-V": [-16.1, -11.2, -7.7], "PBE0-D3(BJ)": [-14.9, -10.2, -6.9], "r²SCAN-D4": [-14.4, -9.8, -6.6], "ωB97M(2)": [-17.2, -12.1, -8.5], "CCSD(T)": [-16.5, -11.5, -8.0]}}}}, "simulated_growth": {"about": "Simulated every 25 °C. Growth is the metal's atoms a nm² in the last cycle, and counts from 0.15. It's unlimited, as in chemical vapour deposition, if it's over 30 or if a dose of the precursor by itself still deposits over a quarter as much after 200 to 1,900 s of it, on the shared steps, which lack any traps or routes that this cycle's add. That deposit may then still be changing, by tenfold or more. What one reactant deposits otherwise is named at about that share, and etching is a net loss of the metal. Such rates assume an endless supply of gas. Self-limited growth needn't be saturated, since the cycle may clear the residues that stop a reactant by itself. A window is where growth is self-limited, the metal's share of the deposit is within 9 at.% of the film's, the precursor doesn't go on depositing with its residues, and no foreign solid is named. One is named only if it's favoured at the end of every dose (in unlimited growth, of the precursor's), among the elements and the incomplete set of compounds, nearly all binary, that were calculated. The face also has to hold over one atom a nm² of each of its foreign elements, even if only in whole ligands, so a solid may be favoured within a window too. Of several, the one that gains most for each of its atoms is named, though another may be more stable. All four functionals put every checked deposition from a halide, a carbonyl or RuO4 too far uphill, by about half of its enthalpy's mean size, so a lack of growth, or etching, may be false even where they agree.", "doubt": "Any metal from the precursor by itself grows at this compound face's rates, though it would soon cover the face, so such growth may be false. The precursor's carbon has no sink in the model's main runs, so any that stays shuts the face, and limits the growth by assumption. A lack of deposition by the precursor alone, or a window's upper end, is therefore no sign that it's stable. In the other limit, if its carbon can also become graphite with no barrier, which may be too easy, the precursor alone first goes on depositing at 250 °C in rev-vdW-DF2. Only bare C atoms and chains become graphite, so any other fragments can jam the face, and delay that by over 100 K. Near or below the simulated amounts of Si*, DFT's layers rebuild the face or react, so their saturation is unsure, and a real face may go on reacting.", "rev-vdW-DF2": {"outcomes": {"50 to 225 °C": "no growth of WSi2, with solid SiC favoured", "250 to 275 °C": "unlimited growth, with solid SiC favoured", "300 to 350 °C": "unlimited growth, off the film's composition, with solid WC favoured", "375 °C": "unlimited growth, off the film's composition, with solid WC favoured; the precursor by itself deposits more if its residues can form WC", "400 to 650 °C": "unlimited growth"}, "°C": [100, 150, 200, 250, 300, 350, 400], "W in a cycle": [0, 0, 0.012, 0.59, 3.3, 7.6, 18], "Si in a cycle": [0, 0, 0.023, 1.2, 1.7, 7.2, 25], "W from the precursor alone, with no sink for its carbon": [0, 0, 0, 0.18, 2.6, 7.4, 15], "W from the precursor alone, if its residues can form solids, and its carbon graphite, with no barrier": [0, 0, 0, 0.18, 2.6, 7.8, 11], "still_changing_in_the_last_cycle": "375 to 475 °C", "C left in broken ligands by its first dose": [0, 0, 0, 0, 0, 0, 0.0083], "at_225_°C_where_the_cycles_give_no_growth": {"left_on_each_nm2": {"Si*": 14, "H*": 4.5, "W(CO)2*": 3.7}, "most_limiting_step": "W(CO)* → W* + CO*, in the dose and purge of SiH3Cl. Its barrier on the bare face is 1.33 eV. Made ten times faster both ways, it raises the growth a few cycles later from 0.1 to 0.3, the most of 12 tried that pile up no residue. Over the last 20 of 200 more cycles the mean growth is 0.3 with that haste, and 0.1 without. It makes a bare adatom, which real growth may not need."}}, "r²SCAN+rVV10": {"outcomes": {"50 to 75 °C": "no growth of WSi2, with solid C favoured", "100 to 250 °C": "no growth of WSi2, with solid SiC favoured", "275 °C": "unlimited growth, with solid SiC favoured", "300 to 375 °C": "unlimited growth, off the film's composition, with solid C favoured", "400 °C": "unlimited growth, off the film's composition, with solid C favoured; the precursor by itself deposits more if its residues can form WC", "425 to 475 °C": "unlimited growth, off the film's composition, with solid C favoured", "500 to 575 °C": "unlimited growth, off the film's composition, with solid SiO2 favoured", "600 to 650 °C": "unlimited growth, off the film's composition"}, "°C": [100, 150, 200, 250, 300, 350, 400], "W in a cycle": [0, 0, 0, 0.034, 1.2, 4.5, 13], "Si in a cycle": [0, 0, 0, 0.067, 0.15, 0.8, 3.0], "W from the precursor alone, with no sink for its carbon": [0, 0, 0, 0.0098, 0.39, 4.3, 11], "the same if its residues can form solids": [0, 0, 0, 0.0098, 0.39, 4.5, 16], "W from the precursor alone, if its residues can form solids, and its carbon graphite, with no barrier": [0, 0, 0, 0.0098, 0.39, 4.5, 16], "still_changing_in_the_last_cycle": "400 to 500 and 550 °C", "C left in broken ligands by its first dose": [0, 0, 0, 0, 0, 0, 0.011], "at_250_°C_where_the_cycles_give_no_growth": {"left_on_each_nm2": {"Si*": 14, "H*": 6.3, "W(CO)2*": 3.7, "SiHCl*": 0.32}, "most_limiting_step": "W(CO)* → W* + CO*, in the dose and purge of SiH3Cl. Its barrier on the bare face is 1.52 eV. Made ten times faster both ways, it raises the growth a few cycles later from 0.034 to 0.13, the most of 13 tried that pile up no residue. Over the last 20 of 200 more cycles the mean growth is 0.13 with that haste, and 0.034 without. It makes a bare adatom, which real growth may not need."}}, "optB88-vdW": {"outcomes": {"50 °C": "no growth of WSi2, with solid C favoured", "75 to 200 °C": "no growth of WSi2, with solid SiC favoured", "225 °C": "unlimited growth, with solid SiC favoured", "250 to 350 °C": "unlimited growth, off the film's composition, with solid WC favoured", "375 °C": "unlimited growth, off the film's composition, with solid WC favoured; the precursor by itself deposits more if its residues can form WC", "400 °C": "unlimited growth, off the film's composition; the precursor by itself deposits more if its residues can form WC", "425 to 650 °C": "unlimited growth"}, "°C": [100, 150, 200, 250, 300, 350, 400], "W in a cycle": [0, 0, 0.019, 0.85, 3.6, 9.4, 18], "Si in a cycle": [0, 0, 0.038, 0.23, 1.1, 4.4, 17], "W from the precursor alone, with no sink for its carbon": [0, 0, 0, 0.26, 3.2, 9.2, 7.7], "the same if its residues can form solids": [0, 0, 0, 0.26, 3.2, 9.7, 12], "W from the precursor alone, if its residues can form solids, and its carbon graphite, with no barrier": [0, 0, 0, 0.26, 3.2, 9.7, 12], "still_changing_in_the_last_cycle": "375 to 500 °C", "C left in broken ligands by its first dose": [0, 0, 0, 0, 0, 0, 0.008], "at_200_°C_where_the_cycles_give_no_growth": {"left_on_each_nm2": {"Si*": 13, "H*": 9.3, "W(CO)2*": 3.8, "SiHCl*": 0.37}, "most_limiting_step": "W(CO)* → W* + CO*, in the dose and purge of SiH3Cl. Its barrier on the bare face is 1.31 eV. Made ten times faster both ways, it raises the growth a few cycles later from 0.019 to 0.061, the most of 17 tried that pile up no residue. Over the last 20 of 200 more cycles the mean growth is 0.061 with that haste, and 0.019 without. It makes a bare adatom, which real growth may not need."}}, "RPBE": {"outcomes": {"50 to 650 °C": "no growth of WSi2"}, "°C": [100, 150, 200, 250, 300, 350, 400], "W in a cycle": [0, 0, 0, 0, 0, 0, 0], "Si in a cycle": [0, 0, 0, 0, 0, 0, 0], "W from the precursor alone, with no sink for its carbon": [0, 0, 0, 0, 0, 0, 0], "W from the precursor alone, if its residues can form solids, and its carbon graphite, with no barrier": [0, 0, 0, 0, 0, 0, 0], "C left in broken ligands by its first dose": [0, 0, 0, 0, 0, 0, 0], "at_400_°C_where_the_cycles_give_no_growth": {"left_on_each_nm2": {"Si*": 13, "H*": 0.11}}}, "rev-vdW-DF2, if every adsorbate crowds every other": {"50 to 75 °C": "no growth of WSi2, with solid C favoured", "100 to 200 °C": "no growth of WSi2, with solid SiC favoured", "225 °C": "no growth of WSi2, with solid WC favoured", "250 to 350 °C": "no growth of WSi2", "375 °C": "no growth of WSi2; the precursor by itself deposits more if its residues can form WC", "400 to 650 °C": "no growth of WSi2"}, "rev-vdW-DF2, if a metal atom can join or leave the film with one halogen, as at a kink": {"50 to 225 °C": "no growth of WSi2, with solid SiC favoured", "250 to 275 °C": "unlimited growth, with solid SiC favoured", "300 to 350 °C": "unlimited growth, off the film's composition, with solid WC favoured", "375 °C": "unlimited growth, off the film's composition, with solid WC favoured; the precursor by itself deposits more if its residues can form WC", "400 to 650 °C": "unlimited growth"}}, "one_simulated_cycle": {"about": "Cycle 100 of rev-vdW-DF2's simulation at 250 °C, on each nm². Only the largest amounts are given.", "doses": [{"dose": "W(CO)6", "gases_given_off_less_taken_up": {"CO(g)": 2.7, "W(CO)6(g)": -0.59, "H2(g)": 0.4}, "left_after_its_purge": {"Si*": 14, "W(CO)2*": 3.6, "H*": 3.1, "Cl*": 0.076}, "change_in_solids": {"WSi2(s)": 0.16}}, {"dose": "SiH3Cl", "gases_given_off_less_taken_up": {"H2(g)": 3.0, "SiH3Cl(g)": -2.3, "SiCl2(g)": 1.1, "CO(g)": 0.87, "HCl(g)": 0.057}, "left_after_its_purge": {"Si*": 14, "H*": 3.9, "W(CO)2*": 3.2, "Cl*": 0.076}, "change_in_solids": {"WSi2(s)": 0.44}}]}, "simulated_window_up_to_400_°C": {"rev-vdW-DF2": "none", "r²SCAN+rVV10": "none", "optB88-vdW": "none", "RPBE": "none", "agreement": "No functional has one.", "rev-vdW-DF2, if every adsorbate crowds every other": "none", "rev-vdW-DF2, if a metal atom can join or leave the film with one halogen, as at a kink": "none"}}